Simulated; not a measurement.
{"formula": "Ag2Zn2F7", "space_group": "Fd-3m", "property": "magnetocrystalline anisotropy and orbital moments", "method": {"name": "r²SCAN with spin–orbit coupling, by second variation with a local stand-in for r²SCAN's exchange–correlation kernel in the spins' response", "program": "dft", "known_error": "On 20 ferromagnetic metals in our tests, given their measured structures and orders, it had the measured easy direction for 15 and the anisotropy constant within a factor of two for 10, but another order can reverse its sign."}, "notes": ["These values belong to the calculated collinear order, which may well not be the real one, and another order would have others.", "The finest k-mesh has 125 points, with 155 empty bands and a smearing of 0.1 eV.", "By its cubic symmetry the crystal has no anisotropy of second order.", "An element's sites are numbered as they come in the structure.", "The remaining notes are on the crystal's structure and ground state.", "Without a U, r²SCAN can turn an insulating oxide or halide with moments into a metal.", "r²SCAN can give a metal moments that are too large, or that the real one lacks, and can choose the wrong order."], "caution": "The crystal's structure or ground state is in some doubt; see the notes after the results.", "values": {"anisotropy_constant_MJ_per_m3": null}, "structure": {"origin_choice": 2, "cell": {"a": 10.372}, "sites": [["Ag", "16c", 0, 0, 0], ["Zn", "16d", 0.5, 0.5, 0.5], ["F", "8a", 0.125, 0.125, 0.125], ["F", "48f", 0.4193, 0.125, 0.125]], "relaxed_in": "r²SCAN", "starting_structure": "a calculated one from the Alexandria database"}, "ground_state": {"method": "r²SCAN", "program": "dft", "energy_above_hull_meV_per_atom": 11, "magnetic_order": "ferromagnetic"}, "notes_on_the_results": {"notes": ["None of the figures below is given as a value, since it is an oxide or a halide that comes out as a metal, which is often false and then spoils the anisotropy.", "Spin–orbit coupling is added to the collinear state by second variation. In r²SCAN the spin moments within atomic spheres are Ag 0.33, F1 0.20 μB. The net spin moment gives μ₀M = 0.08 T.", "Orbital moments within atomic spheres, in second variation, with the spins along a, and positive where parallel to the atom's spin: Ag 0.094; F1 −0.014 μB.", "The remaining notes are on the crystal's structure and ground state.", "The Ag ions lie on a symmetry axis and, by a rough count from the net moment, may have their d level partly filled, and no run started from a Jahn–Teller distortion that alternates from ion to ion. So r²SCAN could have missed a gap that needs such a distortion, or an order of the orbitals or charges.", "The ground state's Fermi level lies about 0.2 eV below a gap of about 2.7 eV, with 2 holes between them for every 22 atoms."]}, "run_times": {"this_property": ["r²SCAN single point with force-theorem magnetic anisotropy (22 atoms, 5×5×5 k-mesh, spin-polarised): 22 s on 16 vCPUs (AMD EPYC)."]}}